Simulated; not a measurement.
{"formula": "Mo5SiP2", "space_group": "Immm", "property": "plasma frequency and Fermi velocity", "method": {"name": "r²SCAN", "program": "The DFT code and BoltzTraP2 26.3.1", "known_error": "In our tests on 28 metals, its plasma frequencies missed the measured ones by 13% in the median and were mostly too high, most of all in the magnets Fe and FeSn, at 1.7 and 2.6 times the measured."}, "notes": ["BoltzTraP2 interpolated the bands from 5697 irreducible k-points. The sums over the Fermi surface are at 300 K, without spin–orbit coupling. The plasma frequency is Drude's, unscreened. All electrons are taken to have one mean free path λ, which isn't calculated. Correlations that make electrons heavier are left out."], "structure": {"cell": {"a": 3.171, "b": 6.295, "c": 11.756}, "sites": [["Mo", "2a", 0, 0, 0], ["Mo", "8l", 0, 0.2448, 0.3674], ["Si", "2d", 0.5, 0, 0.5], ["P", "4i", 0, 0, 0.2135]], "relaxed_in": "r²SCAN", "starting_structure": "a calculated one from the Alexandria database"}, "values": {"plasma_frequency_eV": 3.36, "rms_fermi_velocity_1e5_m_per_s": 3.27, "resistivity_times_mean_free_path_1e-16_ohm_m2": 15.4, "lowest_plasma_frequency_eV": 2.31, "highest_plasma_frequency_eV": 3.96, "resistivity_times_mean_free_path_along_best_axis_1e-16_ohm_m2": 12.2, "resistivity_times_mean_free_path_along_worst_axis_1e-16_ohm_m2": 27.1}, "ground_state": {"method": "r²SCAN", "program": "dft", "energy_above_hull_meV_per_atom": 117, "magnetic_order": "none"}, "notes_on_the_results": {"notes": ["The plasma frequency is 3.96 eV along a, 3.59 along b and 2.31 along c, with a root mean square of 3.36. On their own k-mesh, these sums have 0.59 states per eV and atom at the Fermi level.", "The resistivity times λ is 12.2 × 10⁻¹⁶ Ω m² along a, 13.2 along b and 27.1 along c, with a harmonic mean of 15.4."]}, "run_times": {"this_property": ["r²SCAN single point with band energies (8 atoms, 432 k-points, bands at 112 k-points): 9 s on 4 vCPUs (AMD EPYC).", "r²SCAN single point with band energies, 11 runs (8 atoms, 432 k-points): from 8 s (bands at 320 k-points) to 25 s (bands at 1,899 k-points) on 16 vCPUs, summing to 2.5 min.", "BoltzTraP2, band interpolation and Boltzmann transport, 4 runs (8 atoms, 7 bands): from 4 s (290 irreducible k-points) to 18 s (2,002 irreducible k-points) on 4 vCPUs, summing to 33 s.", "BoltzTraP2, band interpolation and Boltzmann transport (8 atoms, 7 bands, 5,697 irreducible k-points): 1.8 min on 32 vCPUs (AMD EPYC).", "Together these used 1.7 vCPU-hours."]}}